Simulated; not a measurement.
{"formula": "CsHIF7", "space_group": "P-1", "property": "phonon spectrum", "method": {"name": "harmonic phonons by finite displacements in r²SCAN", "program": "The DFT code for the forces and phonopy 4.13 for the interpolation, with our own scripts for the force constants and sums", "known_error": "In our tests of r²SCAN on insulators without moments, the highest optical frequency at Γ, without any longitudinal shift, was typically 1.3% from the measured one (91 crystals) and the entropy at 298 K 1.2% (62), with nine in ten within about 6 and 4%, but one soft polar mode was 30% too low."}, "notes": ["The force constants are from frozen waves at 8 distinct wavevectors, on a superlattice that is at least 10 Å across. One further wave was calculated apart, and the interpolation doesn't use it.", "The LO–TO splitting is from Born charges and ε∞ found by perturbation theory with r²SCAN.", "The optical frequencies at Γ are without the shift of the longitudinal modes.", "The sums over the modes are given whether or not the crystal survives to each temperature, and leave out anharmonicity and thermal expansion.", "An instability between the calculated wavevectors could be missed, as could a weak one to a uniform strain.", "The Debye temperature is that of a Debye spectrum with the same mean frequency, and can lie far from the usual one, which rests on the sound waves.", "Wavevectors q are in the reciprocal axes of the conventional cell.", "The values leave out spin–orbit coupling.", "The remaining notes are on the crystal's structure and ground state.", "The gap of a halide in r²SCAN is typically 25 to 35% too narrow, by our tests.", "With spin–orbit coupling a gap in r²SCAN is usually too narrow, so it needn't be nearer the real one than the gap without."], "caution": "Some of these results are doubtful; see the notes after them.", "values": {"has_imaginary_modes": false, "highest_frequency_cm-1": 2661, "optical_frequencies_at_gamma_cm-1": [30, 38, 41, 43, 46, 48, 55, 59, 63, 63, 65, 76, 84, 88, 98, 100, 120, 121, 129, 135, 141, 147, 159, 168, 175, 179, 179, 200, 205, 221, 226, 246, 247, 291, 303, 348, 352, 357, 357, 422, 436, 496, 503, 506, 512, 530, 531, 550, 551, 604, 626, 1041, 1043, 1067, 1068, 2562, 2628], "highest_longitudinal_frequency_at_gamma_cm-1": 2660, "frequencies_at_zone_boundary_cm-1": {"q = (0, 0, 1/2)": [19, 26, 26, 27, 28, 38, 44, 46, 50, 55, 60, 61, 66, 71, 78, 80, 87, 98, 100, 120, 122, 130, 135, 142, 148, 158, 168, 176, 178, 180, 200, 218, 226, 229, 246, 259, 299, 308, 348, 352, 357, 359, 424, 439, 498, 502, 511, 514, 524, 539, 557, 561, 616, 632, 1041, 1043, 1067, 1076, 2565, 2638], "q = (0, 1/2, 0)": [21, 23, 27, 29, 41, 44, 45, 47, 50, 53, 55, 57, 64, 72, 79, 81, 88, 97, 101, 114, 130, 130, 134, 136, 155, 160, 170, 175, 177, 179, 203, 216, 221, 227, 247, 248, 295, 300, 351, 351, 356, 358, 431, 440, 496, 506, 512, 512, 533, 542, 557, 567, 623, 625, 1040, 1045, 1068, 1072, 2622, 2628], "q = (1/2, 0, 1/2)": [23, 29, 36, 38, 41, 44, 44, 45, 50, 56, 62, 63, 68, 70, 77, 77, 88, 94, 102, 119, 121, 128, 132, 144, 150, 157, 167, 176, 178, 178, 195, 200, 219, 226, 246, 247, 294, 307, 348, 352, 357, 358, 420, 434, 503, 505, 514, 519, 532, 545, 552, 567, 606, 626, 1045, 1050, 1068, 1072, 2578, 2605], "q = (1/2, 1/2, 1/2)": [24, 27, 32, 39, 40, 44, 47, 50, 50, 56, 58, 61, 62, 71, 77, 78, 89, 93, 102, 118, 121, 126, 132, 136, 157, 159, 169, 175, 177, 177, 199, 203, 219, 226, 243, 250, 297, 302, 350, 351, 358, 358, 428, 430, 504, 506, 518, 521, 538, 540, 552, 553, 607, 625, 1046, 1049, 1066, 1073, 2575, 2619], "q = (1/2, 1/2, 0)": [25, 30, 32, 39, 41, 41, 46, 47, 49, 56, 57, 59, 65, 70, 76, 81, 89, 90, 102, 118, 122, 128, 131, 136, 156, 159, 170, 173, 178, 178, 199, 203, 219, 226, 243, 251, 294, 305, 350, 351, 357, 359, 428, 431, 501, 508, 523, 524, 534, 542, 551, 551, 605, 627, 1046, 1049, 1066, 1073, 2575, 2627], "q = (1/2, 0, 0)": [25, 27, 33, 38, 40, 42, 46, 46, 51, 55, 61, 63, 64, 71, 75, 78, 89, 92, 101, 119, 121, 130, 132, 143, 150, 157, 168, 176, 177, 180, 199, 204, 219, 226, 242, 254, 298, 304, 348, 351, 358, 358, 424, 433, 501, 506, 524, 524, 530, 545, 550, 554, 607, 629, 1046, 1051, 1067, 1070, 2580, 2606], "q = (0, 1/2, 1/2)": [26, 27, 32, 34, 36, 41, 42, 44, 47, 56, 59, 60, 63, 70, 80, 81, 86, 96, 101, 115, 129, 131, 134, 135, 155, 157, 171, 176, 176, 179, 205, 212, 223, 226, 246, 250, 290, 306, 350, 351, 357, 357, 431, 440, 497, 505, 508, 517, 526, 537, 551, 592, 612, 630, 1040, 1044, 1068, 1070, 2616, 2636]}, "dispersion_cm-1": {"(ζ, 0, 0)": {"ζ = 0": [0, 0, 0, 30, 38, 41, 43, 48, 52, 55, 59, 63, 63, 66, 76, 84, 88, 98, 100, 120, 122, 131, 138, 147, 149, 159, 168, 175, 179, 179, 201, 218, 225, 226, 247, 252, 300, 303, 348, 352, 357, 359, 427, 436, 500, 506, 512, 530, 531, 534, 550, 551, 624, 626, 1041, 1053, 1067, 1070, 2581, 2628], "ζ = 1/4*": [17, 20, 26, 34, 38, 41, 44, 45, 52, 55, 59, 62, 66, 68, 76, 81, 89, 95, 101, 117, 126, 129, 135, 144, 150, 158, 168, 176, 178, 180, 200, 211, 220, 226, 244, 253, 297, 305, 348, 352, 357, 358, 425, 434, 500, 506, 520, 526, 531, 538, 550, 553, 613, 630, 1043, 1052, 1067, 1070, 2579, 2618], "ζ = 1/2": [25, 27, 33, 38, 40, 42, 46, 46, 51, 55, 61, 63, 64, 71, 75, 78, 89, 92, 101, 119, 121, 130, 132, 143, 150, 157, 168, 176, 177, 180, 199, 204, 219, 226, 242, 254, 298, 304, 348, 351, 358, 358, 424, 433, 501, 506, 524, 524, 530, 545, 550, 554, 607, 629, 1046, 1051, 1067, 1070, 2580, 2606]}, "(0, ζ, 0)": {"ζ = 0": [0, 0, 0, 30, 38, 41, 43, 46, 48, 59, 60, 63, 65, 70, 80, 84, 88, 98, 100, 120, 121, 135, 136, 141, 147, 159, 168, 175, 179, 179, 200, 216, 221, 226, 247, 249, 294, 303, 350, 352, 357, 357, 436, 436, 496, 506, 512, 512, 530, 542, 551, 572, 623, 626, 1041, 1044, 1067, 1073, 2623, 2628], "ζ = 1/4*": [10, 14, 25, 31, 37, 40, 46, 47, 49, 54, 59, 60, 68, 69, 79, 83, 88, 97, 100, 116, 126, 134, 134, 138, 152, 159, 169, 175, 178, 180, 201, 216, 221, 226, 247, 249, 294, 302, 350, 352, 357, 358, 432, 439, 496, 506, 512, 512, 532, 542, 553, 571, 623, 626, 1040, 1044, 1068, 1073, 2623, 2628], "ζ = 1/2": [21, 23, 27, 29, 41, 44, 45, 47, 50, 53, 55, 57, 64, 72, 79, 81, 88, 97, 101, 114, 130, 130, 134, 136, 155, 160, 170, 175, 177, 179, 203, 216, 221, 227, 247, 248, 295, 300, 351, 351, 356, 358, 431, 440, 496, 506, 512, 512, 533, 542, 557, 567, 623, 625, 1040, 1045, 1068, 1072, 2622, 2628]}, "(0, 0, ζ)": {"ζ = 0": [0, 0, 0, 30, 38, 43, 45, 46, 48, 55, 59, 63, 63, 69, 76, 84, 88, 98, 100, 120, 123, 133, 137, 143, 147, 159, 168, 175, 179, 180, 201, 219, 226, 230, 247, 256, 303, 305, 348, 352, 357, 359, 424, 436, 502, 506, 510, 512, 530, 532, 551, 555, 626, 627, 1041, 1043, 1067, 1076, 2565, 2628], "ζ = 1/4*": [11, 14, 21, 31, 35, 39, 44, 48, 49, 51, 57, 62, 65, 74, 77, 83, 88, 97, 100, 120, 122, 132, 136, 142, 148, 158, 168, 175, 178, 180, 201, 218, 226, 230, 246, 258, 300, 307, 348, 352, 357, 359, 424, 437, 500, 504, 510, 514, 525, 538, 554, 559, 619, 631, 1041, 1043, 1067, 1076, 2565, 2633], "ζ = 1/2": [19, 26, 26, 27, 28, 38, 44, 46, 50, 55, 60, 61, 66, 71, 78, 80, 87, 98, 100, 120, 122, 130, 135, 142, 148, 158, 168, 176, 178, 180, 200, 218, 226, 229, 246, 259, 299, 308, 348, 352, 357, 359, 424, 439, 498, 502, 511, 514, 524, 539, 557, 561, 616, 632, 1041, 1043, 1067, 1076, 2565, 2638]}}, "density_of_states": {"bin_width_cm-1": 200, "percent_of_modes": [50, 19, 17, 3, 0, 7, 0, 0, 0, 0, 0, 0, 1, 2]}, "mean_frequency_cm-1": 365, "mean_frequency_by_element_cm-1": {"Cs": 55, "H": 1510, "I": 207, "F": 268}, "debye_temperature_of_the_mean_frequency_K": 699, "widest_gap_cm-1": 1480, "branch_groups": [{"branches": 19, "range_cm-1": [0, 102], "kinetic_energy_percent": {"F": 53, "Cs": 30, "I": 17}}, {"branches": 7, "range_cm-1": [114, 160], "kinetic_energy_percent": {"F": 92}}, {"branches": 4, "range_cm-1": [167, 180], "kinetic_energy_percent": {"F": 94}}, {"branches": 4, "range_cm-1": [195, 232], "kinetic_energy_percent": {"F": 94}}, {"branches": 2, "range_cm-1": [242, 261], "kinetic_energy_percent": {"F": 97}}, {"branches": 2, "range_cm-1": [290, 317], "kinetic_energy_percent": {"F": 73, "I": 26}}, {"branches": 4, "range_cm-1": [348, 360], "kinetic_energy_percent": {"F": 94}}, {"branches": 2, "range_cm-1": [420, 444], "kinetic_energy_percent": {"F": 95}}, {"branches": 10, "range_cm-1": [494, 635], "kinetic_energy_percent": {"F": 87, "I": 13}}, {"branches": 2, "range_cm-1": [1040, 1054], "kinetic_energy_percent": {"H": 97}}, {"branches": 2, "range_cm-1": [1066, 1082], "kinetic_energy_percent": {"H": 97}}, {"branches": 2, "range_cm-1": [2562, 2661], "kinetic_energy_percent": {"H": 94}}], "zero_point_energy_meV_per_atom": 67.8, "vibrational_free_energy_meV_per_atom": {"50 K": 66, "100 K": 61, "200 K": 42, "298 K": 15, "600 K": -107, "1000 K": -323}, "vibrational_entropy_J_per_K_mol_atoms": {"50 K": 6.2, "100 K": 13.1, "200 K": 23.3, "298 K": 30.7, "600 K": 45.7, "1000 K": 57.6}, "isochoric_heat_capacity_J_per_K_mol_atoms": {"50 K": 7.7, "100 K": 12.3, "200 K": 17.3, "298 K": 19.7, "600 K": 22.6, "1000 K": 23.8}, "isochoric_specific_heat_at_298_K_J_per_g_K": 0.501, "mean_on_site_force_constant_N_per_m": {"Cs": 31, "H": 169, "I": 633, "F": 136}, "rms_displacement_along_one_axis_at_298_K_Å": null, "rms_displacement_along_one_axis_at_0_K_Å": null, "rms_displacement_by_axis_at_298_K_Å": null}, "structure": {"cell": {"a": 5.324, "b": 8.197, "c": 8.442, "alpha": 108.7, "beta": 106.31, "gamma": 92.14}, "sites": [["Cs", "2i", 0.1556, 0.3307, 0.2264], ["H", "2i", 0.1883, 0.7147, 0.5559], ["I", "2i", 0.3041, 0.1471, 0.7315], ["F", "2i", 0.0583, 0.8469, 0.5317], ["F", "2i", 0.115, 0.3307, 0.8327], ["F", "2i", 0.2264, 0.0367, 0.8886], ["F", "2i", 0.2716, 0.6165, 0.5852], ["F", "2i", 0.41, 0.9895, 0.2913], ["F", "2i", 0.4346, 0.7263, 0.0569], ["F", "2i", 0.4722, 0.3068, 0.6554]], "relaxed_in": "r²SCAN", "starting_structure": "a measured one from the Crystallography Open Database"}, "ground_state": {"method": "r²SCAN", "program": "dft", "energy_above_hull_meV_per_atom": 0, "magnetic_order": "none"}, "notes_on_the_results": {"notes": ["No mode is imaginary at the wavevectors that were calculated. Between them the interpolation dips to 11i cm⁻¹ in a few modes, which is probably its own error. Calculated directly at q = (1/6, 0, −1/3), where it gave 10i, the lowest mode is 14 cm⁻¹. At its other dips, calculated directly, the lowest mode is 17 cm⁻¹ at q = (1/6, −1/3, 0).", "The zone's boundary is listed only where a wave doubles the cell. The softest mode there has 34% of its kinetic energy on F, 33% on Cs and 32% on I, and moves the atoms mostly along b. F moves furthest.", "The displacements are unsettled and may be far off, and the sums at 50 to 200 K are less sure than the rest, since they rest on the longest waves, which the interpolation makes too soft.", "The dispersion's lines are in the reciprocal axes of the conventional cell, and run from Γ up to the wave that doubles the primitive cell. A point with * is interpolated, which is least sure for the lowest branches, and can make a real mode imaginary. At ζ = 0 the longitudinal modes have their shift for that direction. Here the interpolation may well make the lowest modes too soft."]}, "run_times": {"this_property": ["r²SCAN single point, 331 runs: from 6 s (20 atoms, 48 k-points) to 2.1 min (120 atoms, 6 k-points) on 16 vCPUs, summing to 2.8 h.", "r²SCAN single point, 2 runs (20 atoms, 36 k-points): 61 to 65 s each on 4 vCPUs (Intel Xeon).", "r²SCAN DFPT permittivity and Born charges with their ground state (20 atoms, 36 k-points, further k-points of its own for the field's response): 25 s on 16 vCPUs (Intel Xeon).", "phonopy, phonon spectrum and thermal properties from given force constants (20 atoms): 7 s on 4 vCPUs (AMD EPYC).", "phonopy, phonon density of states from given force constants (20 atoms): 4 s on 4 vCPUs (AMD EPYC).", "phonopy, phonon dispersion from given force constants (20 atoms): 2 s on 4 vCPUs (AMD EPYC).", "Together these used 45 vCPU-hours."]}}